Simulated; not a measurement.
{"formula": "SrPd2PtAs", "space_group": "P4/nmm", "property": "relaxed structure and formation energy", "method": {"name": "r²SCAN", "program": "our DFT code", "known_error": "On compounds other than oxides and halides in our tests, it missed measured formation enthalpies by 0.06 eV per atom and volumes by 1.6% on average. Its competing phases and elements may have used any of our builds. Put on one zero, their energies agreed within 0.13 meV per atom in nine of ten, but about one magnetic run in fifty ended in another state."}, "notes": ["A learned potential took the relaxation's first steps, and DFT finished it. No distortion of lower symmetry was looked for, except any that an order of spins or orbitals brings, so the crystal may be unstable against one.", "The values with spin–orbit coupling rest on a further run, with no atom moved. All the others leave it out. In our tests on six compounds, our DFT code and VASP differed by 0.01 eV per atom on average in the coupling's effect on the formation energy.", "The hull is built from a list of measured and predicted phases of these elements, in the same method. Most of those were relaxed by a learned potential and then loosely by DFT, which in a few left the potential's cell as it was.", "In our tests the cohesive energies of 22 transition metals missed by 0.4 eV per atom on average, and a compound carries its elements' errors in proportion.", "The states at the Fermi level are averaged over about 0.1 eV.", "The formation energy is relative to fcc Sr (ferromagnetic in r²SCAN, unlike the real metal; the moments lower that metal by about 8 meV per Sr atom), fcc Pd (ferromagnetic in r²SCAN, unlike the real metal; the moments lower that metal by about 10 meV per Pd atom), fcc Pt and black As (not its usual form).", "Our list of phases has no other structure of this formula, so none was compared."], "structure": {"origin_choice": 2, "cell": {"a": 5.952, "c": 5.526}, "sites": [["Sr", "2a", 0.75, 0.25, 0], ["Pd", "4e", 0, 0, 0.5], ["Pt", "2c", 0.25, 0.25, 0.165], ["As", "2c", 0.25, 0.25, 0.7363]], "relaxed_in": "r²SCAN", "before_relaxation": {"source": "a calculated one, made by putting other elements into a structure from the Materials Project or the Crystallography Open Database and relaxing it with the learned potential PET-OMat", "space_group": "P4/nmm", "origin_choice": 2, "cell": {"a": 6.022, "c": 5.529}, "sites": [["Sr", "2a", 0.75, 0.25, 0], ["Pd", "4e", 0, 0, 0.5], ["Pt", "2c", 0.25, 0.25, 0.1696], ["As", "2c", 0.25, 0.25, 0.7388]]}}, "values": {"formation_energy_eV_per_atom": -0.783, "energy_above_hull_meV_per_atom": 0, "cohesive_energy_eV_per_atom": 4.49, "band_gap_eV": 0.0, "states_at_fermi_level_per_eV_per_atom": 0.49, "unenhanced_sommerfeld_coefficient_mJ_per_K2_per_mol_of_atoms": 1.15, "density_g_per_cm3": 9.68, "volume_Å3_per_atom": 19.58, "magnetic_order": "none", "formation_energy_with_spin_orbit_eV_per_atom": -0.761, "band_gap_with_spin_orbit_eV": 0.0, "states_at_fermi_level_with_spin_orbit_per_eV_per_atom": 0.5, "dimensions_of_bonding": 3, "is_polar": false, "nearest_neighbours_Å": {"Pt–As": 2.37, "Pd–As": 2.48, "Sr–Pt": 3.11}, "neighbours": {"Sr": "4 Pt at 3.11 Å, 4 As at 3.31 Å and 8 Pd at 3.47 Å", "Pd": "2 As at 2.48 Å (180° apart), 2 Pt at 2.80 Å, 4 Pd at 2.98 Å and 4 Sr at 3.47 Å", "Pt": "1 As at 2.37 Å, 4 Pd at 2.80 Å and 4 Sr at 3.11 Å [1 more As at 3.16 Å]", "As": "1 Pt at 2.37 Å, 4 Pd at 2.48 Å and 4 Sr at 3.31 Å"}, "lowest_mixture_of_other_formulas": [{"formula": "SrPd3As", "space_group": "I4_1md", "share_of_atoms": 0.526, "formation_energy_eV_per_atom": -0.761, "structure_is_by_analogy": true}, {"formula": "Sr2Pt8As", "space_group": "Amm2", "share_of_atoms": 0.232, "formation_energy_eV_per_atom": -0.712, "structure_is_by_analogy": true}, {"formula": "SrPd4As2", "space_group": "P4_2/mnm", "share_of_atoms": 0.147, "formation_energy_eV_per_atom": -0.703, "structure_is_from": "Alexandria"}, {"formula": "SrPtAs", "space_group": "I4_1md", "share_of_atoms": 0.095, "formation_energy_eV_per_atom": -1.164, "structure_is_from": "Alexandria"}], "energy_above_that_mixture_meV_per_atom": -3}, "notes_on_the_results": {"notes": ["Through its 4 As, Sr shares edges with 4 Sr, and corners with 4 Sr (Sr–As–Sr 128°). That count leaves out Pd and Pt.", "No lower state came from starting with parallel spins."]}, "run_times": {"relaxation_and_ground_state": ["The learned potential PET-MAD, first guess at the structure, which DFT may not use (10 atoms): 16 s on 4 vCPUs (AMD EPYC).", "Our DFT code, r²SCAN single point, 5 runs (10 atoms): from 8 s (180 k-points, light settings) to 19 s (432 k-points) on 4 vCPUs (AMD EPYC), summing to 72 s.", "Our DFT code, r²SCAN relaxation (10 atoms, 180 k-points, 5 steps): 22 s on 4 vCPUs (AMD EPYC).", "Our DFT code, r²SCAN single point with band energies (10 atoms, 250 k-points, bands at 115 k-points): 10 s on 16 vCPUs (AMD EPYC).", "Our DFT code, r²SCAN single point with density of states (10 atoms, 108 k-points, 864-point k-mesh for the density of states): 23 s on 4 vCPUs (AMD EPYC).", "Our DFT code, r²SCAN+SOC single point with density of states (10 atoms, 108 k-points, 864-point k-mesh for the density of states): 19 s on 16 vCPUs (AMD EPYC).", "Together these used 17 vCPU-minutes."]}}